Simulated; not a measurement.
{"formula": "CePd2Zn3", "space_group": "P6/mmm", "property": "electric field gradients and quadrupole couplings", "method": {"name": "r²SCAN", "program": "our DFT code", "known_error": "In our tests on 74 crystals, none a known magnet or with a U, 83 quadrupole couplings lay typically 10% from the measured ones, but small ones can be far off, and in four salts with nearly degenerate d orbitals Fe's Mössbauer splittings were mostly 1.6 to 3 times too large."}, "notes": ["The gradients are for atoms at rest. Vzz is the tensor's principal value of largest size. A coupling is the size of eQVzz/h, for the isotope's tabulated quadrupole moment Q (Stone, IAEA, INDC(NDS)-0833, 2021).", "Spin–orbit coupling is left out, which can move the gradients at and beside Ce. In our tests it moved some heavy elements' by next to nothing, and Bi's in Bi₂Se₃ by over half.", "The gradient at Pd is what is left of large parts that cancel. In our repeats of gradients over 0.3 × 10²¹ V/m² that passed our other checks, our DFT code's and VASP's sizes differed by over a quarter at 3 of 36 sites of Pd and 12 of 55 of Pt.", "The gradients are those of the magnetic state, whose order, uneven filling of the orbitals or slight distortion can give a site a gradient or an asymmetry that the structure's symmetry forbids. Where it makes a site's atoms differ, the largest is given. An NQR line leaves out the hyperfine field of that order, which would split it.", "The remaining notes are on the crystal's structure and ground state.", "r²SCAN leaves the 4f electron of trivalent Ce at the Fermi level, which can make an insulator a metal. A partly filled 4f shell has several states in r²SCAN, and a calculation can end in one that is up to 0.1 eV per atom above the lowest.", "r²SCAN can give a metal moments that are too large, or that the real one lacks, and can choose the wrong order."], "caution": "Some of these results are doubtful; see the notes after them.", "values": {"sites": {"Ce": {"Vzz_1e21_V_per_m2": null}, "Pd": {"Vzz_1e21_V_per_m2": -0.63, "asymmetry": 0.92, "isotope": "105Pd", "quadrupole_coupling_size_MHz": 10.1, "highest_NQR_line_MHz": 2.71}, "Zn": {"Vzz_1e21_V_per_m2": 5.38, "asymmetry": 0.82, "Vzz_axis": "at right angles to c", "isotope": "67Zn", "quadrupole_coupling_size_MHz": 15.9, "highest_NQR_line_MHz": 4.33}}}, "structure": {"cell": {"a": 5.348, "c": 4.291}, "sites": [["Ce", "1a", 0, 0, 0], ["Pd", "2c", "1/3", "2/3", 0], ["Zn", "3g", 0.5, 0, 0.5]], "relaxed_in": "r²SCAN", "starting_structure": "a calculated one from the Materials Project"}, "ground_state": {"method": "r²SCAN", "program": "our DFT code", "energy_above_hull_meV_per_atom": 0, "magnetic_order": "ferromagnetic", "kind_of_order_is_decided_in_this_method": false}, "notes_on_the_results": {"notes": ["In 10²¹ V/m², Vzz comes out as +13.2 (asymmetry 0.23) at Ce. That isn't given as a value, since the f shell may be partly filled, and this calculation can't be relied on for which of its orbitals are filled.", "At Zn, a coarser mesh of k-points changes the gradient by 5%.", "At Pd, a coarser mesh of k-points may change the gradient by up to a quarter, or by 0.04 × 10²¹ V/m² where it is small.", "Where the asymmetry is near 1, Vzz's sign and axis say little.", "The remaining notes are on the crystal's structure and ground state.", "The magnetic order is undecided, since the lowest states are too close to rank with confidence."]}, "run_times": {"this_property": ["Our DFT code, r²SCAN single point with electric field gradients, 2 runs (12 atoms, spin-polarised): 62 s (432 k-points) and 2.6 min (880 k-points) on 16 vCPUs (AMD EPYC).", "Our DFT code, r²SCAN single point with electric field gradients (12 atoms, 880 k-points, spin-polarised): 1.9 min on 32 vCPUs (AMD EPYC).", "Together these used 2.0 vCPU-hours."]}}